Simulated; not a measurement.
{"formula": "LaCu2Ge2", "space_group": "I4/mmm", "property": "surface energy and work function", "of": {"face": "(0 0 1)", "terminations": ["La, with Ge at 1.27 Å beneath it as cut", "Ge, with 2 Cu at 1.26 Å beneath it as cut"]}, "method": {"name": "r²SCAN on a slab", "program": "dft", "known_error": "In our r²SCAN tests, work functions were 0.2 eV too low on average and up to 0.7 (37 faces of 16 crystals), and five elements' mean surface energies within 21% of measurement; compounds' are untested."}, "notes": ["The surface stress is rough: in our test on one face of a metal, it went from 0.8 to 1.9 N/m with the mesh and the thickness.", "The cut breaks 22.4 La–Cu (3.30 Å), 22.4 La–Ge (3.25 Å) and 5.6 Ge–Ge (2.55 Å) bonds per nm², for the two new faces together.", "The slab's two sides differ, so its energy and stress are their means, and any pair of numbers is in the order of the terminations.", "The slab is bare and stoichiometric. A learned potential (PET-OMat) chose its cut and starting positions, from which r²SCAN relaxed it, with its middle held. A reconstruction may have been missed, and no other thickness was tried."], "caution": "The crystal's structure or ground state is in some doubt; see the notes after the results.", "values": {"mean_surface_energy_J_per_m2": 1.48, "work_function_eV": [2.08, 4.81], "mean_tensile_surface_stress_averaged_over_directions_N_per_m": 0.0, "outer_atoms_move_out_from_slab_middle_A": [{"La": -0.37}, {"Ge": -0.16}]}, "structure": {"cell": {"a": 4.224, "c": 10.136}, "sites": [["La", "2a", 0, 0, 0], ["Cu", "4d", 0, 0.5, 0.25], ["Ge", "4e", 0, 0, 0.3743]], "relaxed_in": "r²SCAN", "starting_structure": "a calculated one from the Materials Project", "slab": {"atoms": 15, "thickness_A": 15.2, "surface_cell": {"a": 4.22, "b": 4.22, "gamma": 90.0}}}, "ground_state": {"method": "r²SCAN", "program": "dft", "energy_above_hull_meV_per_atom": 0, "magnetic_order": "none"}, "notes_on_the_results": {"notes": ["Another cut of this face gives 1.44 J/m².", "The remaining notes are on the crystal's structure and ground state.", "Learned potentials relaxed some other structures of this formula and put them higher, and DFT didn't calculate them, so one may still be lower."]}, "run_times": {"this_property": ["The learned potential PET-OMat, first guess at the structure, which DFT may not use (5 atoms): 10 s on 4 vCPUs (AMD EPYC).", "The learned potential PET-OMat, screening and relaxations of candidate slabs, 3 runs (at most 112 atoms): from 36 s (1 face) to 2.6 min (13 faces) on 16 vCPUs (AMD EPYC), summing to 4.0 min.", "r²SCAN relaxation in a fixed cell, 5 runs (cell with vacuum): from 15 s (15 atoms, 81 k-points, 5 steps) to 1.9 min (30 atoms, 45 k-points, 5 steps) on 16 vCPUs (AMD EPYC), summing to 5.0 min.", "r²SCAN single point (30 atoms, 91 k-points, cell with vacuum): 4 s on one H100 GPU.", "r²SCAN single point, 4 runs: from 11 s (5 atoms, 13×13×13 k-mesh) to 3.5 min (5 atoms, 2,275 k-points) on 4 vCPUs (AMD EPYC), summing to 4.8 min.", "r²SCAN single point, 5 runs: from 20 s (10 atoms, 1,183 k-points) to 63 s (20 atoms, 169 k-points, cell with vacuum) on 16 vCPUs (AMD EPYC), summing to 3.3 min.", "Together these used 3.6 vCPU-hours and 4 s of an H100.", "These runs were for 5 cuts of its faces together."]}}